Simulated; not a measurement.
{"subject": "Diffusion of one Cu adatom on two layers of pseudomorphic Rh on Cu(111)", "series": ["Adatoms on two layers of pseudomorphic Rh on Cu(111), in which the adatom changes", "Cu adatoms on Cu(111), with a pseudomorphic cap beneath them, in which the cap changes"], "method": {"r²SCAN+rVV10": "Plane-wave PAW in the DFT code, with a cutoff of 450 eV (the middle of a smooth one), 3 × 3 k-points centred on Γ, Gaussian smearing of 0.15 eV extrapolated to zero, and a dipole correction. Sites and saddles were run without spin, unless a test of each found a lower magnetic state. Each site and saddle is converged to 0.03 eV/Å on DFT's own forces, and each saddle's DFT curvature along its path is negative or nearly zero, unless a doubt says otherwise. Forces had an SCF tolerance of 1e-6 eV an atom, which is looser than the default. Each energy had the default, and the program's search for lower electronic states. In a magnetic slab that search keeps the order of the slab's moments.", "PBEsol": "Converged in the same way at its own lattice constant (+0.1%), with a cutoff of 420 eV. Its points began at r²SCAN+rVV10's, and it had no search of its own for other sites or paths.", "RPBE": "Converged in the same way at its own lattice constant (+3.2%), with a cutoff of 420 eV. r²SCAN+rVV10's points didn't give its barriers, so it had a search of its own, from those paths.", "search": "The learned potential PET-MAD-S v1.6.0, corrected to this case's 152 r²SCAN+rVV10 points, proposed the structures. From 10 unlike places it found 15 sites and traced 25 paths between sites, and 6 exchanges with one surface atom, of which DFT followed the lowest if it came within about 0.6 eV of the hops. Every energy here is DFT's, but which sites a saddle joins, and the stability of each point in other directions, rest on that corrected potential. An exchange that DFT didn't follow can still end far below the adatom's lowest site.", "left_out": "The energies have no zero-point or thermal part, and no spin–orbit coupling. The cell is neutral, and the surface has no defects but those named."}, "known_errors": ["No measurement on a strained, capped, alloyed or partly covered metal was compared. Against 87 measured barriers on flat faces, mostly of metals, r²SCAN+rVV10's median error is 26% (0.08 eV), more often too high than too low, which misses our mark of 20%. Between cases that share an adatom or a substrate and differ by over 0.1 eV, it has the right order in 169 of 186 pairs, with a mean error of 47% of the mean difference. The measurements have errors too, and those of different laboratories sometimes differ severalfold. On the 67 that all three have, the median errors are 25% in r²SCAN+rVV10, 26% in PBEsol and 19% in RPBE.", "Against 26 measured adsorption energies of metal atoms, nearly all on metals, r²SCAN+rVV10's median error is 26% (0.53 eV; always guessing the measured median gives 15%), and it binds too strongly in 21. That misses our mark of 10%.", "A harder search from other starts, begun on another potential, was made for 24 random cases of this sort. It changed none of 31 barriers by over 0.03 eV, and 2 more had a value in only one of the searches. Rearranged structures are only met by chance, and it met one over 0.1 eV below the usual search's lowest in 1 of those cases. In one its lowest site was 1.6 eV (20%) higher.", "In 15 random cases on flat metals, two more layers with a finer k-mesh and more vacuum changed barriers by a mean of 0.01 eV (2% of their mean size) and at most 0.03 eV, and adsorption energies by a mean of 0.04 eV (1% or less of their mean size) and at most 0.14 eV. In 1 case the larger cell gave no barrier. In one more the two cells' lowest sites were unlike structures, 2.8 eV apart.", "In 11 random cases on flat metals, a wider cell changed barriers by a mean of 0.01 eV (3% of their mean size) and at most 0.07 eV, and adsorption energies by a mean of 0.04 eV (1% of their mean size) and at most 0.11 eV. In one more the two cells' lowest sites were unlike structures, 1.1 eV apart."], "meanings": "An adsorption energy is from the clean slab and the free atom, and is negative where the atom binds. A barrier for hopping is the highest saddle on the lowest route that was found from the adatom's lowest site to a copy of it, less that site's energy. A structure counts as rearranged, and not as a site, if an atom of the slab has left its place, or if the adatom lies over 2 Å below where it would touch the slab from above (by covalent radii).", "doubts": ["Some of these results are doubtful; see the notes after them."], "energies_eV": {"barrier for hopping, in the easiest direction": {"RPBE": 0.073}, "adsorption energy": {"r²SCAN+rVV10": -3.803, "PBEsol": -3.76, "RPBE": -2.601}}, "not_found": ["The barrier for hopping in the easiest direction isn't given in r²SCAN+rVV10 and PBEsol, as r²SCAN+rVV10's lowest route is at its top mostly a shift of the whole reconstructed layer, and not a move of the adatom. That route's top lies 0.27 and 0.50 eV above the site."], "agreement_between_methods": ["The adsorption energy spans 1.202 eV among these 3 methods, or 35% of their mean size.", "They agree on the sign of each energy that more than one of them gives."], "rates_per_second": {"about": "At 25, 100, 250 and 400 °C, for crossing one copy of that saddle from the site that its barrier counts from, by transition-state theory with no tunnelling or recrossing. The prefactors haven't been checked against measurements, and an error of 0.1 eV in a barrier changes a rate 49-fold at 25 °C and 5.6-fold at 400 °C.", "hopping, in the easiest direction": {"prefactor": "6.2e12, 7.8e12, 1.1e13, 1.4e13 (assumed to be kT/h, so these rates may be tenfold off or more)", "note": "The barrier is under 3 kT from 25 °C in RPBE. The motion is then no longer by separate hops, and the rate is only a scale.", "RPBE": "3.6e11, 8.0e11, 2.2e12, 4.0e12"}}, "sites_and_saddles_in_r²SCAN+rVV10": {"lowest site": {"nearest_neighbours_A": "1 Rh at 2.49, 1 Rh at 2.50, 1 Rh at 2.54, 1 Rh at 2.55", "height_over_the_clean_slab's_outermost_atom_A": 1.56, "most_displaced_atom_of_the_slab": "Rh, by 1.09 Å, with its neighbours 2 Rh at 2.52, 1 Cu at 2.54, 2 Rh at 2.61, 2 Rh at 2.62, 2 Rh at 2.73 Å", "adatom's_Bader_charge_e": 0.21, "adatom's_Hirshfeld_moment_muB": 0.02, "cell's_moment_muB": 4.73, "atoms_around_the_adatom_A": "Cu 0.00 0.00 0.00; Rh -1.27 -0.32 -2.12; Rh 1.28 -0.32 -2.12; Rh 0.00 -2.33 -1.02; Rh 0.00 1.92 -1.68; Rh -2.52 -2.32 -1.04; Rh 2.52 -2.32 -1.04; Rh -2.51 1.95 -1.88; Rh 2.52 1.95 -1.88"}, "saddle of the hop, whose barrier isn't given": {"energy_over_the_lowest_site_eV": 0.273, "nearest_neighbours_A": "1 Rh at 2.43, 1 Rh at 2.56, 1 Rh at 2.58, 1 Rh at 2.69, 1 Rh at 2.86", "height_over_the_clean_slab's_outermost_atom_A": 1.54, "most_displaced_atom_of_the_slab": "Rh, by 1.27 Å, with its neighbours 2 Rh at 2.59, 1 Rh at 2.60, 1 Rh at 2.62, 1 Rh at 2.63, 1 Rh at 2.64, 1 Rh at 2.65, 1 Rh at 2.69, 1 Rh at 2.70, 1 Cu at 2.75, 1 Rh at 2.85, 1 Rh at 2.99 Å", "adatom's_Bader_charge_e": 0.2, "adatom's_Hirshfeld_moment_muB": 0.0, "adatom's_rough_share_of_the_motion_along_the_path": 0.04, "atoms_around_the_adatom_A": "Cu 0.00 0.00 0.00; Rh -1.00 -0.61 -2.13; Rh 0.23 1.70 -1.90; Rh 1.55 -0.62 -1.97; Rh 0.20 -2.55 -0.84; Rh -2.20 1.48 -1.07; Rh 2.82 1.66 -1.85; Rh -2.23 -2.69 -1.44; Rh 2.81 -2.62 -0.86; Rh -0.93 3.81 -0.95; Rh -3.47 -0.60 -2.03"}, "other site 1": {"energy_over_the_lowest_site_eV": 0.0, "nearest_neighbours_A": "2 Rh at 2.50, 2 Rh at 2.55", "height_over_the_clean_slab's_outermost_atom_A": 1.56, "most_displaced_atom_of_the_slab": "Rh, by 0.93 Å, with its neighbours 1 Rh at 2.51, 1 Rh at 2.53, 1 Rh at 2.55, 2 Rh at 2.56, 1 Rh at 2.60, 1 Rh at 2.62, 1 Rh at 2.64, 1 Rh at 2.66, 1 Rh at 2.76, 1 Cu at 2.89 Å", "adatom's_Bader_charge_e": 0.21, "adatom's_Hirshfeld_moment_muB": 0.02, "cell's_moment_muB": 4.79, "atoms_around_the_adatom_A": "Cu 0.00 0.00 0.00; Rh 0.92 -0.94 -2.12; Rh -0.36 1.27 -2.12; Rh 2.02 1.16 -1.03; Rh -1.66 -0.96 -1.68; Rh 3.27 -1.02 -1.04; Rh 0.75 3.34 -1.04; Rh -0.43 -3.15 -1.88; Rh -2.94 1.20 -1.88"}, "other site 2": {"energy_over_the_lowest_site_eV": 0.0, "nearest_neighbours_A": "2 Rh at 2.50, 2 Rh at 2.55", "height_over_the_clean_slab's_outermost_atom_A": 1.56, "most_displaced_atom_of_the_slab": "Rh, by 1.07 Å, with its neighbours 2 Rh at 2.52, 1 Rh at 2.59, 1 Rh at 2.60, 2 Rh at 2.61, 1 Rh at 2.65, 1 Rh at 2.71 Å", "adatom's_Bader_charge_e": 0.21, "adatom's_Hirshfeld_moment_muB": 0.02, "cell's_moment_muB": 4.74, "atoms_around_the_adatom_A": "Cu 0.00 0.00 0.00; Rh 1.28 -0.32 -2.12; Rh -1.27 -0.33 -2.12; Rh 0.00 -2.33 -1.02; Rh 0.00 1.91 -1.68; Rh -2.52 -2.33 -1.04; Rh 2.52 -2.33 -1.04; Rh -2.51 1.94 -1.88; Rh 2.52 1.95 -1.88"}, "other site 3": {"energy_over_the_lowest_site_eV": 0.001, "place": "a bridge", "nearest_neighbours_A": "1 Rh at 2.49, 1 Rh at 2.50, 2 Rh at 2.55", "height_over_the_clean_slab's_outermost_atom_A": 1.56, "most_displaced_atom_of_the_slab": "Rh, by 0.55 Å", "adatom's_Bader_charge_e": 0.21, "adatom's_Hirshfeld_moment_muB": 0.02, "cell's_moment_muB": 4.77, "atoms_around_the_adatom_A": "Cu 0.00 0.00 0.00; Rh -0.36 1.26 -2.12; Rh 0.92 -0.95 -2.12; Rh 2.02 1.16 -1.02; Rh -1.66 -0.96 -1.68; Rh 0.75 3.34 -1.04; Rh 3.27 -1.02 -1.04; Rh -2.94 1.20 -1.88; Rh -0.43 -3.15 -1.88"}}, "in_the_other_searches": {"RPBE": {"lowest site": {"place": "0.3 Å from an fcc hollow (above no atom of the second layer)", "nearest_neighbours_A": "3 Rh at 2.55", "size_of_the_adatom's_moment_muB": 0.0}, "saddle of the easiest hop": {"place": "0.3 Å from a bridge", "nearest_neighbours_A": "2 Rh at 2.48, 1 Rh at 2.97", "size_of_the_adatom's_moment_muB": 0.0}}}, "clean_surface": {"work_function_eV": {"r²SCAN+rVV10": 5.29, "PBEsol": 5.4, "RPBE": 5.06}, "top_layer's_d_band_centre_from_the_Fermi_level_eV": {"r²SCAN+rVV10": {"Rh": -2.21}}, "largest_Hirshfeld_moment_of_an_atom_muB": {"r²SCAN+rVV10": 0.21, "PBEsol": 0.0, "RPBE": 0.0}}, "free_atom": {"moment_muB": {"r²SCAN+rVV10": 1.0, "PBEsol": 1.0, "RPBE": 1.0}}, "notes_on_the_results": {"doubts": ["At the lowest site an atom far from the adatom has moved by 0.4 Å, so its energy probably depends on the cell's size.", "At the other site 1 an atom far from the adatom has moved by 0.9 Å, so its energy probably depends on the cell's size.", "At the other site 2 an atom far from the adatom has moved by 0.5 Å, so its energy probably depends on the cell's size.", "At the other site 3 an atom far from the adatom has moved by 0.6 Å, so its energy probably depends on the cell's size.", "The clean slab is magnetic in r²SCAN+rVV10 (up to 0.21 μB on an atom), but not in PBEsol and RPBE. That magnetism may be an error of the functional, which its values then carry."]}, "run_times": ["r²SCAN+rVV10 relaxation of a bulk metal in the DFT code (1 atoms): 8 s on 8 vCPUs (AMD EPYC).", "r²SCAN+rVV10 relaxation of a clean slab (80 atoms): 846 s on 16 vCPUs (AMD EPYC).", "search for sites and paths on the learned potential PET-MAD-S v1.6.0 (81 atoms): 2,270 s on 8 vCPUs (AMD EPYC).", "r²SCAN+rVV10 single points that steer the search in the DFT code, 17 runs (81 atoms): 53 to 390 s each on 16 vCPUs (AMD EPYC, Intel Xeon).", "search for sites and paths on the learned potential PET-MAD-S v1.6.0, corrected to the DFT points so far, 8 runs (81 atoms): 183 to 7,533 s each on 8 vCPUs (AMD EPYC, Intel Xeon).", "search for sites and paths on the learned potential PET-MAD-S v1.6.0, corrected to the DFT points so far, 11 runs (81 atoms): 697 to 3,681 s each on 16 vCPUs (AMD EPYC, Intel Xeon).", "r²SCAN+rVV10 points that settle a minimum, and its search for lower states, in the DFT code, 4 runs (81 atoms): 2,084 to 2,930 s each on 16 vCPUs (AMD EPYC, Intel Xeon).", "r²SCAN+rVV10 points that settle a saddle, and its search for lower states, in the DFT code, 14 runs (81 atoms): 589 to 4,048 s each on 16 vCPUs (AMD EPYC, Intel Xeon).", "r²SCAN+rVV10 single point of a clean slab, with the search for lower states, in the DFT code (80 atoms): 1,785 s on 16 vCPUs (AMD EPYC).", "r²SCAN+rVV10 states of a free atom in the DFT code (1 atoms): 31 s on 8 vCPUs (AMD EPYC).", "PBEsol relaxation of a bulk metal in the DFT code (1 atoms): 7 s on 8 vCPUs (AMD EPYC).", "PBEsol relaxation of a clean slab, 2 runs (80 atoms): 59 to 263 s each on 16 vCPUs (AMD EPYC).", "PBEsol single point of a clean slab, with the search for lower states, in the DFT code (80 atoms): 543 s on 16 vCPUs (Intel Xeon).", "PBEsol states of a free atom in the DFT code (1 atoms): 11 s on 8 vCPUs (AMD EPYC).", "PBEsol points that settle a saddle, and its search for lower states, in the DFT code, 5 runs (81 atoms): 802 to 1,433 s each on 16 vCPUs (Intel Xeon, Intel Xeon 6975P-C).", "PBEsol points that settle a minimum, and its search for lower states, in the DFT code, 3 runs (81 atoms): 501 to 587 s each on 16 vCPUs (Intel Xeon, Intel Xeon 6975P-C).", "RPBE relaxation of a bulk metal in the DFT code (1 atoms): 6 s on 8 vCPUs (AMD EPYC).", "RPBE relaxation of a clean slab, 2 runs (80 atoms): 54 to 247 s each on 16 vCPUs (AMD EPYC).", "RPBE single point of a clean slab, with the search for lower states, in the DFT code (80 atoms): 474 s on 16 vCPUs (Intel Xeon).", "RPBE states of a free atom in the DFT code (1 atoms): 11 s on 8 vCPUs (AMD EPYC).", "RPBE points that settle a saddle, and its search for lower states, in the DFT code, 6 runs (81 atoms): 255 to 1,066 s each on 16 vCPUs (AMD EPYC, AMD EPYC 9755, Intel Xeon, Intel Xeon 6975P-C).", "RPBE points that settle a minimum, and its search for lower states, in the DFT code, 5 runs (81 atoms): 358 to 869 s each on 16 vCPUs (AMD EPYC, Intel Xeon, Intel Xeon 6975P-C, Intel Xeon Platinum 8488C).", "RPBE single points that steer the search in the DFT code (81 atoms): 383 s on 16 vCPUs (AMD EPYC).", "PBEsol points that settle a saddle, and its search for lower states, in the DFT code (81 atoms): 58 s on one H100.", "RPBE points that settle a saddle, and its search for lower states, in the DFT code, 2 runs (81 atoms): 42 to 59 s each on one H100.", "RPBE single points that steer the search in the DFT code, 2 runs (81 atoms): 19 to 22 s each on one H100.", "RPBE points that settle a minimum, and its search for lower states, in the DFT code, 2 runs (81 atoms): 43 to 47 s each on one H100.", "r²SCAN+rVV10 points that settle a minimum, and its search for lower states, in the DFT code (81 atoms): 132 s on one H100.", "PBEsol points that settle a minimum, and its search for lower states, in the DFT code (81 atoms): 31 s on one H100.", "r²SCAN+rVV10 relaxation of a clean slab (80 atoms): 13 s on one H100.", "r²SCAN+rVV10 single point of a clean slab, with the search for lower states, in the DFT code (80 atoms): 63 s on one H100.", "PBEsol relaxation of a clean slab (80 atoms): 12 s on one H100.", "PBEsol single point of a clean slab, with the search for lower states, in the DFT code (80 atoms): 25 s on one H100.", "RPBE relaxation of a clean slab (80 atoms): 11 s on one H100.", "RPBE single point of a clean slab, with the search for lower states, in the DFT code (80 atoms): 22 s on one H100."]}